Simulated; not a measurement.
{"material": "amorphous Hf₅₇Zr₂₃Ta₁₅Si₅ oxide", "nominal_atomic_percent": {"Hf": 18.54, "O": 67.48, "Si": 1.63, "Ta": 4.88, "Zr": 7.48}, "how_its_cells_were_made": "The learned potential PET-MAD-S 1.6 cooled 6 melts of about 100 atoms (starting temperature 4000 to 4400 K) at 88 to 96 K/ps, with its pressure corrected to DFT's, to 45% of their starting temperature, and then to 300 K in a few ps. VASP, in r²SCAN+rVV10 without spin, then relaxed each glass's atoms and volume at 0 K. Springs kept the hot anions from pairing. So fast a quench leaves more disorder than a real glass has, and the composition may really crystallise or unmix.", "cell": "Number 5 of 6. One cell's values scatter about the glass's.", "atoms_in_the_cell": {"Hf": 19, "O": 68, "Si": 2, "Ta": 4, "Zr": 8}, "structure": {"method": "A learned potential's quench, last relaxed in r²SCAN+rVV10 by our DFT code.", "cubic_cell_side_angstrom": 10.785, "positions_angstrom": {"Hf": [[10.64, 2.38, 6.87], [2.73, 5.58, 10.24], [8.42, 8.99, 9.98], [2.32, 0.15, 2.16], [5.47, 3.46, 5.87], [2.89, 1.93, 8.19], [0.41, 10.46, 8.73], [8.43, 5.27, 6.62], [1.85, 2.89, 4.21], [10.06, 0.48, 0.79], [7.52, 8.48, 2.53], [1.14, 3.18, 0.98], [0.59, 7.0, 8.03], [4.95, 6.8, 1.93], [4.23, 0.57, 4.95], [8.01, 3.12, 0.83], [7.66, 5.37, 3.27], [2.63, 9.02, 10.55], [6.28, 4.02, 9.07]], "O": [[5.91, 8.1, 6.95], [2.4, 4.88, 4.38], [2.85, 2.41, 2.34], [4.22, 0.03, 3.03], [1.22, 8.97, 7.38], [2.44, 9.02, 1.7], [6.11, 1.63, 4.83], [6.78, 10.41, 2.96], [9.42, 7.33, 10.73], [6.25, 7.28, 3.96], [8.12, 4.48, 9.91], [4.0, 9.3, 5.39], [0.07, 2.14, 4.9], [2.98, 3.56, 10.7], [4.0, 3.47, 7.41], [6.42, 10.56, 10.43], [8.87, 0.73, 4.33], [4.59, 5.3, 9.25], [10.26, 0.28, 6.77], [7.51, 10.01, 8.06], [9.32, 5.19, 4.68], [1.24, 1.19, 0.73], [9.84, 8.68, 8.47], [3.45, 7.22, 7.06], [9.23, 7.17, 6.39], [0.66, 5.03, 0.07], [3.03, 5.36, 1.75], [7.65, 3.28, 2.94], [8.84, 7.27, 3.36], [0.66, 9.7, 10.55], [0.2, 10.61, 2.56], [1.88, 5.29, 8.41], [3.88, 2.63, 4.84], [9.87, 5.8, 8.56], [8.63, 9.46, 1.15], [0.85, 1.78, 8.55], [9.16, 3.55, 7.15], [10.47, 8.97, 4.95], [5.77, 1.77, 1.83], [6.89, 7.78, 9.68], [7.52, 9.51, 5.56], [3.75, 0.03, 0.53], [0.98, 6.32, 6.15], [3.0, 0.7, 6.66], [1.63, 3.29, 6.45], [5.54, 8.77, 1.65], [3.59, 7.05, 3.53], [2.08, 0.65, 4.22], [5.45, 0.0, 6.95], [8.85, 4.93, 1.5], [8.36, 1.24, 1.64], [4.05, 7.12, 0.1], [1.72, 7.38, 9.72], [5.44, 4.89, 2.73], [4.64, 1.51, 9.18], [0.98, 6.66, 3.05], [6.75, 5.51, 7.8], [7.28, 2.15, 9.81], [9.98, 2.63, 0.39], [0.67, 3.62, 2.79], [2.45, 10.61, 8.95], [7.0, 4.63, 5.23], [4.22, 8.89, 9.01], [9.38, 0.13, 9.72], [4.58, 5.36, 5.73], [5.94, 3.89, 0.3], [6.96, 6.7, 1.66], [6.43, 2.58, 7.51]], "Si": [[6.51, 9.59, 6.8], [2.4, 5.96, 3.16]], "Ta": [[7.44, 1.39, 3.42], [9.61, 5.56, 10.53], [5.42, 10.67, 1.35], [6.33, 0.91, 8.81]], "Zr": [[10.45, 6.85, 4.53], [4.5, 3.45, 1.62], [9.25, 9.17, 6.55], [2.73, 5.11, 6.59], [3.2, 9.37, 7.33], [0.04, 0.14, 4.47], [4.75, 7.34, 5.26], [5.3, 7.17, 8.81]]}}, "density": {"method": "The volume that VASP's r²SCAN+rVV10 gave after the learned potential's quench.", "known_error": "It was 4% from the measured density (root mean square) in 45 oxide glasses and dense films.", "g_per_cm3": 7.93}, "thermal_conductivity": {"method": "Calculated by the harmonic theory of Allen and Feldman, in r²SCAN+rVV10 without spin, by our plane-wave PAW DFT code. That relaxed the cell's atoms again at its volume, to 0.003 eV/Å, and found its force constants by perturbation theory, at 500 eV and Γ. They were interpolated to 4×4×4 wavevectors, with the long-ranged forces of the Born charges. A mode's diffusivity sums its couplings to the others by the heat flux, and we gave that sum's delta function a Gaussian's standard deviation of 1.1 meV, which is four spacings of the lower half of the modes. The modes have Bose–Einstein statistics, and the structure is frozen at every temperature. Anharmonicity, the long free paths of sound waves, any electrons' heat and a film's interfaces are left out.", "known_error": "It usually reads low, and it failed its check on films. For about 55 bulk oxide glasses at room temperature, it gave a median 0.8 of the measured value, and 0.65 to 1.1 for eight in ten. About a quarter of those were measured as diffusivities, which we multiplied by our own heat capacities. For 19 oxide and nitride films the median was 0.8 too, but that range was 0.5 to 1.6, and it predicted the changes between one laboratory's films no better than assuming none. In–Zn and In–Ga–Zn oxides read 0.45 to 0.75, and no oxide of Hf or Zr could be checked. Other temperatures are nearly unchecked, and the cold values can be much lower still, as Si₃N₄'s was at 100 K.", "at_300_k_w_per_m_k": 0.803, "along_x_y_and_z_at_300_k_w_per_m_k": [0.789, 0.834, 0.786], "by_temperature_w_per_m_k": {"100 K": 0.381, "150 K": 0.537, "200 K": 0.655, "250 K": 0.741, "300 K": 0.803, "400 K": 0.881, "500 K": 0.924, "600 K": 0.95}}, "dielectric_response": {"method": "Perturbation theory in r²SCAN+rVV10 by our DFT code, on a shifted 2×2×2 mesh, with the ions' part from the harmonic modes at Γ. One soft mode can dominate that part in a cell.", "known_error": "These weren't themselves checked against measurements. In 356 oxide cells both constants were a median 2% above those of a method in VASP, whose static constant erred by about 25% against measured oxides. That one was 1.6 to 1.8 times too high for five of nine films with much La or Zr, and only 0.4 to 0.6 of the four highest measured constants, those of Nb₂O₅, SrTa₂O₆, LaLuO₃ and a bismuth borate.", "electronic_dielectric_constant": 4.34, "static_dielectric_constant": 18.9, "mean_born_charges_e": {"Hf": 4.98, "O": -2.44, "Si": 3.4, "Ta": 5.99, "Zr": 5.07}}, "run_times": ["r²SCAN+rVV10 relaxation, perturbation theory with a field and Allen–Feldman sums in our DFT code (101 atoms): 840 s on 16 vCPUs (AMD EPYC)."]}